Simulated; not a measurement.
{"formula": "Li2Mo4O13", "space_group": "P-1", "property": "band gap", "method": {"name": "HSE06, without phonons or spin–orbit coupling, but for the values that name the coupling", "program": "dft", "known_error": "In our tests on 25 oxides of early transition metals to which it gave 2 to 4 eV, HSE06 missed the measured gap, mostly an edge of absorption, by 0.4 eV on average, and was usually too wide."}, "notes": ["HSE06's band edges were sought on its k-mesh, at points where the ground state's bands lie at or near their edges, and where its own levels pointed to a narrower gap. So a place that symmetry doesn't fix is usually taken from those bands, and is only rough.", "Coordinates of k are in the reciprocal axes of the conventional cell."], "structure": {"cell": {"a": 8.232, "b": 8.606, "c": 11.559, "alpha": 111.16, "beta": 94.79, "gamma": 95.72}, "sites": [["Li", "2i", 0.1966, 0.035, 0.3762], ["Li", "2i", 0.2011, 0.4808, 0.993], ["Li", "2i", 0.4033, 0.0083, 0.6266], ["Mo", "2i", 0.0832, 0.6732, 0.6387], ["Mo", "2i", 0.1271, 0.302, 0.6375], ["Mo", "2i", 0.1353, 0.8526, 0.034], ["Mo", "2i", 0.2695, 0.679, 0.3649], ["Mo", "2i", 0.4678, 0.1646, 0.9641], ["Mo", "2i", 0.4738, 0.6551, 0.6376], ["O", "1a", 0, 0, 0], ["O", "2i", 0.003, 0.3272, 0.005], ["O", "2i", 0.0504, 0.2161, 0.4164], ["O", "2i", 0.0592, 0.532, 0.3983], ["O", "2i", 0.0916, 0.813, 0.3866], ["O", "2i", 0.1097, 0.7641, 0.7967], ["O", "2i", 0.1601, 0.9359, 0.1934], ["O", "2i", 0.1606, 0.3768, 0.7958], ["O", "2i", 0.2403, 0.1376, 0.586], ["O", "2i", 0.2442, 0.4878, 0.6112], ["O", "2i", 0.2522, 0.5838, 0.2084], ["O", "2i", 0.283, 0.7619, 0.5921], ["O", "2i", 0.3147, 0.714, 0.0029], ["O", "2i", 0.3475, 1.0004, 0.0083], ["O", "2i", 0.3561, 0.3286, 0.0014], ["O", "2i", 0.3923, 0.194, 0.3817], ["O", "2i", 0.4109, 0.5358, 0.4159], ["O", "2i", 0.4112, 0.8566, 0.4044], ["O", "2i", 0.4374, 0.0777, 0.8037], ["O", "2i", 0.4835, 0.7125, 0.7946]], "relaxed_in": "r²SCAN", "starting_structure": "a calculated one from the Materials Project"}, "values": {"band_gap_eV": 3.62, "gap_type": "indirect, but nearly direct", "valence_top_at": "zone-boundary point k = (0, 0, 0.5)", "conduction_bottom_at": "near k = (0.23, −0.05, 0.12)", "least_direct_gap_eV": 3.63, "least_direct_gap_at": "Γ", "band_gap_with_spin_orbit_eV": 3.62}, "ground_state": {"method": "r²SCAN", "program": "dft", "energy_above_hull_meV_per_atom": 9, "band_gap_eV": 2.58, "magnetic_order": "none"}, "notes_on_the_results": {"notes": ["At their nearest, the two edges' k-points lie 0.28 Å⁻¹ apart.", "Spin–orbit coupling doesn't change the gap in r²SCAN on this structure, and so is taken not to change HSE06's."]}, "run_times": {"this_property": ["HSE06 single point with band energies (57 atoms, 12 k-points, bands at 6 k-points): 1.9 min on 32 vCPUs (Intel Xeon).", "r²SCAN+SOC single point with band energies (57 atoms, 18 k-points, with a search for the band edges over many further k-points): 43 s on 16 vCPUs (AMD EPYC).", "Together these used 71 vCPU-minutes.", "Of these, the runs added for a study of the band edges with spin–orbit coupling (methods run: r²SCAN+SOC) used 11 vCPU-minutes.", "A calculation may also rest on runs that weren't added for it."]}}